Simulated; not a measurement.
{"series": "The ions of HfFₙ, in the gas", "what_changes": "the number of F ligands, n", "about": "These values are gathered from the members' own records, and the series may have further members that aren't given here. A pair of members is compared in the methods that have both. The methods disagree on it if two put it in opposite orders, each by more than any stated margin, and it's otherwise too close to tell if one is within that margin. Signs are counted likewise. A percentage is null where the mean size is within the margin. Agreement between methods doesn't show that they're right.", "quantities": [{"quantity": "the vertical ionisation energy, in eV", "methods_and_checks": ["Single points in PySCF, in a triple-zeta basis with diffuse functions (quadruple zeta for CCSD(T)), on ωB97X-D3(BJ) structures, with a shared spin–orbit shift and, unless the value is vertical, zero-point energy. A member may never have been made. The check that follows covers only the members that are marked as within it. On 24 measured vertical ionisation energies of transition metals' compounds (d⁰ and d¹⁰ halides and oxides, metallocenes and two carbonyls), ωB97M-V is off by a mean of 0.22 eV (2.3%), which passes the limit of 5% that was set beforehand, as do its trends."], "members": [{"member": "HfF", "note": "In ωB97M-V, HfF⁺ at the neutral's structure is a mixture of spins (⟨S²⟩ is 0.43, against 0.00 for a pure singlet), and no energy is corrected for that.", "ωB97M-V": 7.24, "PBE0-D3(BJ)": 7.22, "r²SCAN-D4": 7.11, "B2GP-PLYP-D3(BJ)": 7.23, "CCSD(T)": 7.3}, {"member": "HfF2", "ωB97M-V": 8.05, "PBE0-D3(BJ)": 7.84, "r²SCAN-D4": 7.84, "B2GP-PLYP-D3(BJ)": 7.94, "CCSD(T)": 8.1}, {"member": "HfF3", "ωB97M-V": 8.34, "PBE0-D3(BJ)": 8.46, "r²SCAN-D4": 8.49, "B2GP-PLYP-D3(BJ)": 8.38, "CCSD(T)": 8.32}, {"member": "HfF4", "note": "ωB97M-V is 0.38 eV from CCSD(T) for this value, so the main value is unsure.", "ωB97M-V": 15.04, "PBE0-D3(BJ)": 14.44, "r²SCAN-D4": 13.82, "B2GP-PLYP-D3(BJ)": 14.96, "CCSD(T)": 15.42}], "agreement": {"margin": 0.05, "all methods": {"on_each_member's_sign": {"agree": 4, "disagree": 0}, "on_each_pair's_order": {"agree": 6, "disagree": 0}}, "PBE0-D3(BJ) against ωB97M-V": {"on_each_member's_sign": {"agree": 4, "disagree": 0}, "on_each_pair's_order": {"agree": 6, "disagree": 0}, "mean_difference": -0.177, "mean_absolute_difference_as_percent_of_the_mean_size": 2.5, "mean_absolute_difference_in_changes_between_members_as_percent_of_their_mean_size": 9.9}, "r²SCAN-D4 against ωB97M-V": {"on_each_member's_sign": {"agree": 4, "disagree": 0}, "on_each_pair's_order": {"agree": 6, "disagree": 0}, "mean_difference": -0.352, "mean_absolute_difference_as_percent_of_the_mean_size": 4.4, "mean_absolute_difference_in_changes_between_members_as_percent_of_their_mean_size": 17.7}, "B2GP-PLYP-D3(BJ) against ωB97M-V": {"on_each_member's_sign": {"agree": 4, "disagree": 0}, "on_each_pair's_order": {"agree": 6, "disagree": 0}, "mean_difference": -0.04, "mean_absolute_difference_as_percent_of_the_mean_size": 0.6, "mean_absolute_difference_in_changes_between_members_as_percent_of_their_mean_size": 2.2}, "CCSD(T) against ωB97M-V": {"on_each_member's_sign": {"agree": 4, "disagree": 0}, "on_each_pair's_order": {"agree": 6, "disagree": 0}, "mean_difference": 0.117, "mean_absolute_difference_as_percent_of_the_mean_size": 1.3, "mean_absolute_difference_in_changes_between_members_as_percent_of_their_mean_size": 5.1}}}, {"quantity": "the adiabatic ionisation energy, in eV", "methods_and_checks": ["Single points in PySCF, in a triple-zeta basis with diffuse functions (quadruple zeta for CCSD(T)), on ωB97X-D3(BJ) structures, with a shared spin–orbit shift and, unless the value is vertical, zero-point energy. A member may never have been made. Each ion has the lowest form that any start reached. Other isomers weren't searched for, and may lie lower. The check that follows covers only the members that are marked as within it. On 23 measured adiabatic ionisation energies of transition metals' compounds (small oxides, carbonyls, Cp compounds and three monofluorides), ωB97M-V is off by a mean of 0.22 eV (2.9%), which passes the limit of 5% that was set beforehand, as do its trends."], "members": [{"member": "HfF", "note": "In ωB97M-V, HfF⁺ is a mixture of spins (⟨S²⟩ is 0.38, against 0.00 for a pure singlet), and no energy is corrected for that.", "ωB97M-V": 7.15, "PBE0-D3(BJ)": 7.12, "r²SCAN-D4": 7.02, "B2GP-PLYP-D3(BJ)": 7.15, "CCSD(T)": 7.22}, {"member": "HfF2", "ωB97M-V": 7.78, "PBE0-D3(BJ)": 7.52, "r²SCAN-D4": 7.48, "B2GP-PLYP-D3(BJ)": 7.68, "CCSD(T)": 7.86}, {"member": "HfF3", "ωB97M-V": 7.99, "PBE0-D3(BJ)": 8.05, "r²SCAN-D4": 8.05, "B2GP-PLYP-D3(BJ)": 8.05, "CCSD(T)": 8.03}, {"member": "HfF4", "ωB97M-V": 14.04, "PBE0-D3(BJ)": 13.87, "r²SCAN-D4": 13.72, "B2GP-PLYP-D3(BJ)": 14.25, "CCSD(T)": 14.34}], "agreement": {"margin": 0.05, "all methods": {"on_each_member's_sign": {"agree": 4, "disagree": 0}, "on_each_pair's_order": {"agree": 6, "disagree": 0}}, "PBE0-D3(BJ) against ωB97M-V": {"on_each_member's_sign": {"agree": 4, "disagree": 0}, "on_each_pair's_order": {"agree": 6, "disagree": 0}, "mean_difference": -0.1, "mean_absolute_difference_as_percent_of_the_mean_size": 1.4, "mean_absolute_difference_in_changes_between_members_as_percent_of_their_mean_size": 5.3}, "r²SCAN-D4 against ωB97M-V": {"on_each_member's_sign": {"agree": 4, "disagree": 0}, "on_each_pair's_order": {"agree": 6, "disagree": 0}, "mean_difference": -0.172, "mean_absolute_difference_as_percent_of_the_mean_size": 2.2, "mean_absolute_difference_in_changes_between_members_as_percent_of_their_mean_size": 6.3}, "B2GP-PLYP-D3(BJ) against ωB97M-V": {"on_each_member's_sign": {"agree": 4, "disagree": 0}, "on_each_pair's_order": {"agree": 6, "disagree": 0}, "mean_difference": 0.0425, "mean_absolute_difference_as_percent_of_the_mean_size": 1.0, "mean_absolute_difference_in_changes_between_members_as_percent_of_their_mean_size": 4.7}, "CCSD(T) against ωB97M-V": {"on_each_member's_sign": {"agree": 4, "disagree": 0}, "on_each_pair's_order": {"agree": 6, "disagree": 0}, "mean_difference": 0.122, "mean_absolute_difference_as_percent_of_the_mean_size": 1.3, "mean_absolute_difference_in_changes_between_members_as_percent_of_their_mean_size": 3.8}}}, {"quantity": "the adiabatic electron affinity, in eV", "methods_and_checks": ["Single points in PySCF, in a triple-zeta basis with diffuse functions (quadruple zeta for CCSD(T)), on ωB97X-D3(BJ) structures, with a shared spin–orbit shift and, unless the value is vertical, zero-point energy. A member may never have been made. Each ion has the lowest form that any start reached. Other isomers weren't searched for, and may lie lower. The check that follows covers only the members that are marked as within it. On 36 measured adiabatic electron affinities of transition metals' compounds (mostly oxides and carbonyls, with only two halides), ωB97M-V is off by a mean of 0.20 eV (9.8%), which passes the limit of 12% that was set beforehand, as do its trends."], "members": [{"member": "HfF", "note": "In ωB97M-V the anion lies above the neutral and a free electron, so it's at best metastable. HfF⁻ holds its electron so weakly that more diffuse functions might bind it markedly more.", "ωB97M-V": -0.01, "PBE0-D3(BJ)": 0.22, "r²SCAN-D4": 0.29, "B2GP-PLYP-D3(BJ)": 0.04, "CCSD(T)": 0.11}, {"member": "HfF2", "ωB97M-V": 0.79, "PBE0-D3(BJ)": 0.91, "r²SCAN-D4": 0.85, "B2GP-PLYP-D3(BJ)": 0.83, "CCSD(T)": 0.77}, {"member": "HfF3", "ωB97M-V": 1.24, "PBE0-D3(BJ)": 1.12, "r²SCAN-D4": 1.02, "B2GP-PLYP-D3(BJ)": 1.23, "CCSD(T)": 1.33}, {"member": "HfF4", "ωB97M-V": 0.38, "PBE0-D3(BJ)": 0.41, "r²SCAN-D4": 0.43, "B2GP-PLYP-D3(BJ)": 0.4, "CCSD(T)": 0.41}], "agreement": {"margin": 0.05, "all methods": {"on_each_member's_sign": {"agree": 3, "disagree": 0, "too_close_to_tell": 1}, "on_each_pair's_order": {"agree": 6, "disagree": 0}}, "PBE0-D3(BJ) against ωB97M-V": {"on_each_member's_sign": {"agree": 3, "disagree": 0, "too_close_to_tell": 1}, "on_each_pair's_order": {"agree": 6, "disagree": 0}, "mean_difference": 0.065, "mean_absolute_difference_as_percent_of_the_mean_size": 20.7, "mean_absolute_difference_in_changes_between_members_as_percent_of_their_mean_size": 27.4}, "r²SCAN-D4 against ωB97M-V": {"on_each_member's_sign": {"agree": 3, "disagree": 0, "too_close_to_tell": 1}, "on_each_pair's_order": {"agree": 6, "disagree": 0}, "mean_difference": 0.0475, "mean_absolute_difference_as_percent_of_the_mean_size": 26.0, "mean_absolute_difference_in_changes_between_members_as_percent_of_their_mean_size": 37.7}, "B2GP-PLYP-D3(BJ) against ωB97M-V": {"on_each_member's_sign": {"agree": 3, "disagree": 0, "too_close_to_tell": 1}, "on_each_pair's_order": {"agree": 6, "disagree": 0}, "mean_difference": 0.025, "mean_absolute_difference_as_percent_of_the_mean_size": 5.0, "mean_absolute_difference_in_changes_between_members_as_percent_of_their_mean_size": 4.8}, "CCSD(T) against ωB97M-V": {"on_each_member's_sign": {"agree": 3, "disagree": 0, "too_close_to_tell": 1}, "on_each_pair's_order": {"agree": 6, "disagree": 0}, "mean_difference": 0.055, "mean_absolute_difference_as_percent_of_the_mean_size": 10.7, "mean_absolute_difference_in_changes_between_members_as_percent_of_their_mean_size": 11.5}}}, {"quantity": "the peak of the total cross section for ionisation by electrons, in Å²", "methods_and_checks": ["The binary-encounter-Bethe (BEB) model, on PySCF's Hartree–Fock orbitals with its threshold moved to DFT's ionisation energy, or on G₀W₀'s levels from ωB97X-D3(BJ). Both have core potentials beyond Ne. On 1 measured peak cross section of a transition metal's compound, BEB on Hartree–Fock's levels is off by 0.30 Å² (2.0%), but that is too few to judge."], "members": [{"member": "HfF", "BEB on Hartree–Fock's levels": 6.79, "BEB on G₀W₀'s levels": 7.32}, {"member": "HfF2", "BEB on Hartree–Fock's levels": 6.18, "BEB on G₀W₀'s levels": 7.18}, {"member": "HfF3", "BEB on Hartree–Fock's levels": 6.42, "BEB on G₀W₀'s levels": 7.66}, {"member": "HfF4", "BEB on Hartree–Fock's levels": 7.08, "BEB on G₀W₀'s levels": 8.18}], "agreement": {"BEB on G₀W₀'s levels against BEB on Hartree–Fock's levels": {"on_each_member's_sign": {"agree": 4, "disagree": 0}, "on_each_pair's_order": {"agree": 5, "disagree": 1}, "mean_difference": 0.968, "mean_absolute_difference_as_percent_of_the_mean_size": 14.6, "mean_absolute_difference_in_changes_between_members_as_percent_of_their_mean_size": 72.6}}}, {"quantity": "the mean static electronic polarisability, in Å³", "methods_and_checks": ["ωB97M-V without its VV10 term, in PySCF, with all electrons in x2c-TZVPPall and diffuse functions. The polarisability is the electronic part alone, from the dipole in small static fields. The check that follows covers only the members that are marked as within it. On 16 measured polarisabilities (of hydrides, halides, three metallocenes and OsO4), ωB97M-V is off by a mean of 0.31 Å³ (3.6%), which passes the limit of 6% that was set beforehand, as do its trends."], "members": [{"member": "HfF", "ωB97M-V": 12.3}, {"member": "HfF2", "ωB97M-V": 9.96}, {"member": "HfF3", "ωB97M-V": 6.78}, {"member": "HfF4", "ωB97M-V": 5.09}]}]}